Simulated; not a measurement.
{"material": "amorphous SiO₂/largely crystalline HfO₂ with an oxide layer of 75% Lu and 25% Ga", "family": "dipole layers between amorphous silica and largely crystalline hafnia", "design": {"dopant": "Ga", "codopant": "Lu", "share": 75}, "added_cations_1e14_per_cm2": {"Ga": 1.81, "Lu": 5.44}, "method": "Learned potentials made this structure. NEP89 quenched the two films, and PET-MAD relaxed them, and then, with every mass set to 25 u, melted the middle of the stack at 5000 K, held it at 3200 K for 4.5 ps, cooled it to 1400 K in 9 ps and then to 100 K, and relaxed it. r²SCAN at 500 eV (PAW, Γ point, dipole correction) then relaxed it for up to 12 steps, towards 0.12 eV/Å. Atoms tagged 0 stayed where the potentials put them, and those tagged 2 moved as one body. The undoped stacks' and crystalline oxides' values were calculated beforehand in the DFT code, with the same PAW files. A threshold shift is the vacuum step of a blank, which is the same stack with a layer of HfO₂, less this stack's.", "check_against_measurements": "This method missed its check: for six elements, differences between mean shifts were 0.32 V off, where 0.25 was allowed and predicting no change gives 0.44. That supports a large change's direction, and not its size. The other quantities are unchecked. No measured shift was compared for Ga. No measured shift was compared for Lu.", "limits": "There is no silicon channel, gate metal or fixed charge, and the layer was put at the interface by hand. The potentials have no explicit long-range electrostatics. PET-MAD's energies favour large dipoles more than r²SCAN's do, so it probably exaggerates differences between layers. The slab's free faces can set its gap. The melt's height is fixed by an assumed volume for each oxide, which the added thickness mostly repeats.", "note": "This is one small glass. Its step scatters from glass to glass by 0.6 to 1.2 V, depending on the layer, so only the mean of many is a prediction. A state's shares are as the DFT code divides it among the atoms, and another division would give other shares.", "zero_of_the_shifts": "The blank only adds HfO₂ to HfO₂, which should shift nothing, yet its vacuum step lies 0.26 ± 0.05 V from that of the stack with no layer, for an unknown cause. So the zero of these shifts is unsure by about that much, and those from the blank were mostly more negative than the measured ones. This layer's mean shift is negative from the blank and positive from the stack with no layer, so the calculation doesn't show which way it moves a threshold.", "threshold_shift_of_all_cells_V": {"mean": -0.138, "standard_error": 0.07, "cells": 128, "mean_from_the_stack_with_no_layer": 0.127}, "r2SCAN": {"vacuum_step_hafnia_less_silica_eV": -0.572, "slab_gap_eV": 4.557, "highest_filled_state_shares": {"O": 0.94, "Si": 0.0, "Hf": 0.04, "Lu": 0.01, "Ga": 0.0}, "lowest_empty_state_shares": {"O": 0.39, "Si": 0.0, "Hf": 0.61, "Lu": 0.0, "Ga": 0.0}, "threshold_shift_V": -0.845, "largest_force_left_eV_per_angstrom": 0.109, "dopants": {"Ga": {"effective_coordination_number": 4.36, "oxygen_bond_angstrom": 1.874, "share_of_its_oxygens_on_Si": 0.67, "share_of_its_oxygens_on_Hf": 0.33}, "Lu": {"effective_coordination_number": 5.56, "oxygen_bond_angstrom": 2.213, "share_of_its_oxygens_on_Si": 0.5, "share_of_its_oxygens_on_Hf": 0.64}}, "Si_O_Si_bridges": 40, "oxygens_on_one_Si": 16, "O_O_bonds": 0}, "structure_from_the_learned_potentials": {"cell_angstrom": [10.5, 10.5, 29.0], "elements": "O O O O O O Si O O O O O Si Si O O Si O O Si O O Si Si O O O Si O Si Si O O O O O Si O O O Si O O Si Si Si O Si Si Si Si Si O O Si Si O O O O O Si O O Si O O O O O O O Hf O Hf Hf O Hf Hf Hf O Hf O O O O O O O Hf Hf O Hf Hf O O O O Hf O O O Hf O O O O Hf O O O O O Hf O O O Hf Hf Hf O Hf O O O Hf Hf O O O O O O O O O O Hf Hf O O O Hf O O O O Lu O Lu Lu O Lu O Ga O Ga O O O O O Lu Lu", "tags": "11011101000011110100001111110101011001101010001011111001111110011000000121112121222212212121211121221121211211122111211112222122112212222121112211111111111111111111", "positions_angstrom": [[7.554, 2.306, 9.186], [4.3, 9.895, 12.99], [5.738, 10.232, 6.351], [9.607, 9.466, 13.994], [9.632, 4.485, 11.62], [4.918, 2.45, 9.682], [6.43, 6.566, 7.579], [0.717, 6.612, 11.992], [1.25, 0.537, 7.464], [0.655, 1.933, 5.344], [3.642, 8.702, 6.789], [6.142, 5.999, 9.101], [3.374, 4.759, 12.088], [4.984, 6.583, 10.132], [10.044, 1.382, 9.17], [8.12, 7.572, 12.766], [0.728, 7.141, 7.98], [2.29, 2.038, 9.398], [9.621, 7.134, 5.434], [8.644, 1.46, 8.319], [10.139, 5.967, 7.738], [3.02, 0.403, 5.671], [3.127, 6.856, 16.23], [2.134, 1.039, 14.702], [3.456, 5.78, 13.347], [8.738, 1.993, 12.037], [10.084, 8.814, 11.401], [0.499, 5.053, 12.342], [0.461, 9.756, 5.239], [6.429, 7.467, 12.896], [0.999, 1.764, 8.501], [5.678, 7.404, 11.423], [2.16, 6.698, 7.328], [0.978, 7.463, 9.549], [6.259, 1.412, 11.531], [4.944, 6.432, 6.865], [1.363, 0.512, 5.848], [4.067, 5.399, 10.763], [7.887, 9.978, 12.025], [7.773, 0.113, 8.092], [3.74, 1.31, 9.528], [8.379, 9.39, 5.922], [9.594, 2.004, 15.234], [7.14, 9.61, 6.979], [4.124, 10.233, 6.729], [3.674, 7.267, 7.5], [6.985, 1.15, 13.967], [10.28, 2.947, 6.329], [0.901, 7.93, 11.088], [9.022, 8.985, 12.599], [2.938, 10.103, 12.14], [6.424, 2.538, 10.308], [7.035, 3.823, 11.124], [0.056, 8.493, 7.385], [9.87, 8.713, 5.932], [7.556, 0.972, 12.467], [1.938, 0.452, 13.133], [2.207, 8.783, 11.542], [1.98, 2.625, 14.722], [1.876, 5.831, 16.221], [0.142, 5.016, 13.918], [9.252, 5.818, 6.382], [8.962, 2.128, 6.867], [6.411, 5.967, 13.575], [8.354, 3.587, 12.102], [9.746, 4.379, 5.738], [3.961, 7.389, 9.095], [6.796, 8.162, 7.643], [7.65, 5.815, 6.787], [4.055, 0.388, 8.222], [0.745, 3.134, 7.644], [3.544, 0.467, 10.888], [5.169, 6.702, 22.231], [8.802, 4.464, 16.028], [5.136, 0.607, 17.978], [8.604, 5.65, 17.684], [5.168, 2.818, 23.705], [7.087, 8.19, 19.713], [3.419, 4.114, 23.335], [1.666, 0.386, 18.45], [1.669, 2.819, 23.707], [6.92, 9.365, 23.332], [10.419, 0.335, 21.946], [6.919, 2.864, 21.75], [8.498, 10.261, 16.482], [5.172, 8.07, 23.702], [5.169, 0.01, 23.757], [4.573, 6.03, 16.041], [3.417, 2.863, 21.75], [1.602, 5.558, 18.356], [3.419, 9.365, 23.332], [3.682, 9.805, 18.524], [6.917, 4.114, 23.334], [10.391, 3.091, 19.567], [6.829, 4.465, 17.794], [1.608, 4.162, 19.904], [3.419, 0.336, 21.943], [10.422, 1.607, 18.18], [8.667, 6.7, 22.232], [10.422, 8.115, 21.746], [1.214, 0.253, 15.814], [8.645, 6.951, 20.12], [10.419, 9.362, 23.333], [1.718, 1.624, 20.061], [3.42, 5.587, 21.945], [5.234, 4.183, 19.867], [3.344, 1.739, 17.982], [1.669, 6.7, 22.23], [8.597, 1.735, 20.057], [5.509, 3.168, 15.092], [4.328, 3.57, 12.692], [8.67, 8.069, 23.703], [8.669, 0.011, 23.761], [6.947, 3.132, 19.464], [3.369, 4.52, 18.16], [6.696, 9.783, 18.524], [10.42, 2.862, 21.752], [8.738, 0.351, 18.464], [10.394, 8.221, 19.599], [3.442, 3.076, 19.578], [6.976, 7.11, 18.004], [5.17, 1.451, 22.232], [3.42, 8.114, 21.748], [1.669, 5.26, 23.758], [5.169, 5.26, 23.759], [4.934, 4.924, 14.395], [1.669, 1.45, 22.234], [8.67, 2.82, 23.707], [3.207, 7.155, 17.895], [5.229, 1.616, 19.898], [8.665, 5.26, 23.761], [6.918, 5.586, 21.945], [1.631, 9.428, 19.91], [6.923, 8.115, 21.747], [1.669, 8.069, 23.701], [6.922, 0.338, 21.944], [1.67, 0.01, 23.76], [3.268, 8.24, 19.668], [10.418, 4.114, 23.336], [1.703, 6.894, 20.05], [5.138, 7.264, 20.004], [8.722, 4.244, 19.428], [8.671, 1.452, 22.235], [10.417, 5.587, 21.947], [3.692, 0.728, 15.045], [10.344, 6.762, 18.188], [3.162, 8.184, 15.361], [8.652, 5.814, 14.319], [5.45, 9.97, 16.275], [5.17, 5.668, 18.301], [7.602, 2.673, 15.661], [10.48, 9.644, 18.124], [7.148, 8.648, 16.312], [7.936, 3.884, 13.621], [4.425, 9.387, 14.822], [7.028, 1.806, 17.787], [9.9, 0.197, 15.353], [1.839, 4.286, 11.834], [0.234, 4.202, 17.751], [8.741, 9.449, 19.916], [6.062, 8.422, 14.164], [8.449, 6.98, 15.992], [0.432, 3.694, 15.634], [4.924, 1.72, 13.576]]}, "structure_after_r2SCAN": {"cell_angstrom": [10.5, 10.5, 29.0], "elements": "O O O O O O Si O O O O O Si Si O O Si O O Si O O Si Si O O O Si O Si Si O O O O O Si O O O Si O O Si Si Si O Si Si Si Si Si O O Si Si O O O O O Si O O Si O O O O O O O Hf O Hf Hf O Hf Hf Hf O Hf O O O O O O O Hf Hf O Hf Hf O O O O Hf O O O Hf O O O O Hf O O O O O Hf O O O Hf Hf Hf O Hf O O O Hf Hf O O O O O O O O O O Hf Hf O O O Hf O O O O Lu O Lu Lu O Lu O Ga O Ga O O O O O Lu Lu", "tags": "11011101000011110100001111110101011001101010001011111001111110011000000121112121222212212121211121221121211211122111211112222122112212222121112211111111111111111111", "positions_angstrom": [[7.524, 2.345, 9.081], [4.367, 9.7, 12.848], [5.738, 10.232, 6.351], [9.606, 9.259, 13.866], [9.633, 4.362, 11.434], [4.883, 2.449, 9.635], [6.43, 6.566, 7.579], [0.746, 6.456, 11.9], [1.25, 0.537, 7.464], [0.655, 1.933, 5.344], [3.642, 8.702, 6.789], [6.142, 5.999, 9.101], [3.376, 4.558, 11.92], [4.946, 6.515, 10.094], [10.041, 1.378, 9.163], [8.147, 7.407, 12.582], [0.728, 7.141, 7.98], [2.28, 2.018, 9.405], [9.621, 7.134, 5.434], [8.644, 1.46, 8.319], [10.139, 5.967, 7.738], [3.02, 0.403, 5.671], [3.122, 6.579, 15.977], [2.202, 0.831, 14.595], [3.47, 5.548, 13.197], [8.75, 1.86, 11.812], [10.15, 8.7, 11.314], [0.523, 4.879, 12.153], [0.461, 9.756, 5.239], [6.475, 7.271, 12.776], [0.999, 1.764, 8.501], [5.634, 7.302, 11.374], [2.16, 6.698, 7.328], [1.023, 7.395, 9.519], [6.289, 1.264, 11.336], [4.944, 6.432, 6.865], [1.363, 0.512, 5.848], [4.054, 5.276, 10.627], [7.931, 9.828, 11.833], [7.773, 0.113, 8.092], [3.727, 1.295, 9.52], [8.379, 9.39, 5.922], [9.66, 1.794, 15.017], [7.14, 9.61, 6.979], [4.124, 10.233, 6.729], [3.674, 7.267, 7.5], [7.03, 0.972, 13.764], [10.28, 2.947, 6.329], [0.954, 7.802, 11.057], [9.031, 8.827, 12.457], [2.992, 9.94, 12.044], [6.397, 2.491, 10.221], [7.006, 3.745, 11.067], [0.056, 8.493, 7.385], [9.87, 8.713, 5.932], [7.59, 0.821, 12.265], [1.971, 0.231, 13.046], [2.292, 8.612, 11.456], [2.084, 2.415, 14.564], [1.892, 5.533, 15.971], [0.197, 4.784, 13.72], [9.252, 5.818, 6.382], [8.962, 2.128, 6.867], [6.472, 5.758, 13.404], [8.376, 3.449, 11.951], [9.746, 4.379, 5.738], [3.961, 7.389, 9.095], [6.796, 8.162, 7.643], [7.65, 5.815, 6.787], [4.055, 0.388, 8.222], [0.745, 3.134, 7.644], [3.552, 0.408, 10.85], [5.196, 6.38, 21.957], [8.88, 4.266, 15.838], [5.163, 0.335, 17.752], [8.62, 5.421, 17.499], [5.195, 2.496, 23.431], [7.104, 7.894, 19.454], [3.445, 3.792, 23.061], [1.692, 0.08, 18.18], [1.696, 2.496, 23.433], [6.946, 9.043, 23.058], [10.446, 0.013, 21.672], [6.945, 2.542, 21.476], [8.507, 10.076, 16.26], [5.198, 7.748, 23.428], [5.195, -0.312, 23.483], [4.586, 5.778, 15.807], [3.443, 2.541, 21.476], [1.652, 5.25, 18.136], [3.445, 9.042, 23.058], [3.735, 9.522, 18.319], [6.943, 3.792, 23.061], [10.442, 2.784, 19.316], [6.873, 4.178, 17.534], [1.658, 3.873, 19.691], [3.445, 0.014, 21.669], [10.443, 1.293, 17.945], [8.693, 6.378, 21.959], [10.449, 7.792, 21.472], [1.27, 0.051, 15.699], [8.649, 6.62, 19.812], [10.446, 9.04, 23.06], [1.744, 1.326, 19.793], [3.446, 5.265, 21.672], [5.268, 3.882, 19.607], [3.373, 1.448, 17.732], [1.695, 6.378, 21.956], [8.622, 1.437, 19.807], [5.562, 2.947, 14.882], [4.332, 3.352, 12.481], [8.696, 7.747, 23.43], [8.695, -0.311, 23.488], [6.985, 2.844, 19.22], [3.405, 4.217, 17.903], [6.736, 9.516, 18.315], [10.446, 2.54, 21.479], [8.763, 0.052, 18.253], [10.433, 7.919, 19.329], [3.472, 2.776, 19.325], [6.982, 6.838, 17.726], [5.196, 1.129, 21.958], [3.446, 7.791, 21.474], [1.695, 4.938, 23.484], [5.195, 4.938, 23.485], [4.988, 4.688, 14.182], [1.695, 1.128, 21.96], [8.697, 2.497, 23.433], [3.207, 6.877, 17.634], [5.249, 1.311, 19.664], [8.692, 4.938, 23.487], [6.944, 5.264, 21.671], [1.652, 9.119, 19.633], [6.949, 7.793, 21.473], [1.695, 7.746, 23.427], [6.948, 0.016, 21.67], [1.696, -0.313, 23.486], [3.298, 7.942, 19.409], [10.444, 3.792, 23.062], [1.74, 6.592, 19.796], [5.165, 6.948, 19.736], [8.765, 3.937, 19.169], [8.697, 1.129, 21.962], [10.443, 5.264, 21.673], [3.752, 0.489, 14.919], [10.4, 6.445, 17.942], [3.145, 7.918, 15.113], [8.732, 5.629, 14.141], [5.46, 9.651, 16.106], [5.201, 5.376, 18.045], [7.662, 2.475, 15.496], [10.493, 9.332, 17.857], [7.213, 8.413, 16.089], [8.006, 3.691, 13.481], [4.437, 9.131, 14.662], [7.035, 1.533, 17.555], [9.951, -0.001, 15.195], [1.842, 4.108, 11.609], [0.324, 3.868, 17.542], [8.779, 9.122, 19.674], [6.109, 8.2, 14.043], [8.56, 6.79, 15.802], [0.504, 3.489, 15.429], [4.946, 1.499, 13.41]]}, "run_times": ["melt and quench of 2 cells with the learned potential PET-MAD, 64 runs (164 atoms): 2,304 to 6,166 s each on 4 vCPUs (AMD EPYC, Intel Xeon).", "r²SCAN relaxation, 128 runs (164 atoms): 111 to 1,505 s each on 16 vCPUs (AMD EPYC, Intel Xeon).", "HSE06 single point, 4 runs (164 atoms): 470 to 1,416 s each on 16 vCPUs (AMD EPYC, Intel Xeon)."]}